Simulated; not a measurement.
{"material": "amorphous Al₅₁Hf₄₉ oxide", "nominal_atomic_percent": {"Al": 18.58, "Hf": 17.85, "O": 63.57}, "how_its_cells_were_made": "The learned potential PET-MAD-S 1.6 cooled 6 melts of about 97 atoms (starting temperature 3900 to 4400 K) at 86 to 97 K/ps, with its pressure corrected to DFT's, to 45% of their starting temperature, and then to 300 K in a few ps. VASP, in r²SCAN+rVV10 without spin, then relaxed each glass's atoms and volume at 0 K. Springs kept the hot anions from pairing. So fast a quench leaves more disorder than a real glass has, and the composition may really crystallise or unmix.", "cell": "Number 3 of 6. One cell's values scatter about the glass's.", "atoms_in_the_cell": {"Al": 18, "Hf": 17, "O": 61}, "structure": {"method": "A learned potential's quench, last relaxed in r²SCAN+rVV10 by our DFT code.", "cubic_cell_side_angstrom": 10.342, "positions_angstrom": {"Al": [[9.07, 7.93, 8.86], [2.0, 7.35, 4.24], [3.61, 7.41, 10.01], [10.04, 8.76, 4.95], [0.98, 5.39, 10.06], [4.68, 7.4, 5.22], [3.79, 5.92, 2.6], [1.22, 2.63, 8.47], [8.23, 9.78, 0.33], [8.81, 6.54, 1.03], [8.84, 2.19, 0.65], [6.11, 9.87, 4.95], [7.33, 8.15, 3.03], [3.15, 9.49, 5.95], [0.35, 1.1, 2.09], [7.26, 5.04, 3.29], [9.84, 10.16, 7.77], [4.92, 3.53, 3.68]], "Hf": [[3.19, 0.02, 9.61], [8.62, 4.59, 8.7], [5.83, 5.38, 0.26], [2.37, 4.54, 5.39], [0.8, 4.42, 2.52], [7.68, 7.27, 6.03], [1.17, 6.86, 7.48], [3.87, 1.74, 6.59], [6.11, 9.22, 8.03], [5.94, 0.68, 1.85], [9.51, 4.81, 5.28], [0.54, 1.62, 5.6], [6.02, 2.3, 9.26], [3.25, 2.7, 1.11], [2.71, 9.22, 2.45], [8.14, 2.2, 3.86], [4.92, 5.07, 7.48]], "O": [[4.69, 0.39, 5.42], [6.65, 3.54, 4.19], [2.11, 6.58, 9.34], [7.89, 5.37, 0.1], [9.95, 1.13, 3.68], [9.9, 10.16, 6.01], [7.51, 6.58, 2.21], [0.14, 1.43, 7.79], [4.61, 8.84, 9.37], [4.14, 3.42, 5.31], [8.4, 9.75, 8.77], [5.48, 5.03, 2.68], [6.49, 4.35, 8.71], [7.58, 2.28, 1.88], [2.53, 8.84, 0.39], [2.01, 2.84, 6.84], [0.7, 5.08, 6.59], [4.53, 1.23, 0.17], [8.88, 8.1, 0.28], [0.03, 5.8, 1.23], [4.8, 6.24, 9.08], [9.73, 7.37, 6.17], [3.59, 6.14, 4.49], [6.87, 0.63, 10.33], [2.08, 0.86, 1.92], [9.01, 4.22, 3.22], [5.67, 0.87, 7.88], [9.89, 6.29, 8.93], [5.78, 6.23, 6.09], [4.44, 6.64, 1.07], [9.06, 2.83, 5.61], [3.07, 5.63, 7.01], [0.95, 5.81, 4.18], [0.93, 8.76, 3.7], [6.02, 8.16, 4.24], [4.57, 9.68, 2.19], [8.51, 8.46, 4.23], [0.98, 3.34, 4.4], [4.93, 3.64, 0.3], [3.04, 4.21, 2.94], [8.18, 2.69, 9.46], [7.44, 7.52, 8.14], [3.01, 0.08, 7.65], [2.48, 7.13, 2.48], [0.29, 3.96, 9.12], [9.55, 0.53, 0.82], [2.05, 4.36, 0.76], [4.65, 2.18, 2.59], [0.3, 8.67, 8.3], [7.95, 5.94, 4.59], [2.24, 0.65, 5.35], [4.61, 8.5, 6.66], [4.51, 3.09, 7.96], [7.1, 9.31, 6.28], [0.01, 2.77, 1.51], [1.9, 8.03, 6.05], [7.27, 9.37, 1.8], [6.83, 0.67, 3.85], [8.31, 5.22, 6.89], [3.46, 8.61, 4.35], [2.24, 1.92, 9.71]]}}, "density": {"method": "The volume that VASP's r²SCAN+rVV10 gave after the learned potential's quench.", "known_error": "It was 4% from the measured density (root mean square) in 45 oxide glasses and dense films.", "g_per_cm3": 6.75}, "thermal_conductivity": {"method": "Calculated by the harmonic theory of Allen and Feldman, in r²SCAN+rVV10 without spin, by our plane-wave PAW DFT code. That relaxed the cell's atoms again at its volume, to 0.003 eV/Å, and found its force constants by perturbation theory, at 500 eV and Γ. They were interpolated to 4×4×4 wavevectors, with the long-ranged forces of the Born charges. A mode's diffusivity sums its couplings to the others by the heat flux, and we gave that sum's delta function a Gaussian's standard deviation of 1.4 meV, which is four spacings of the lower half of the modes. The modes have Bose–Einstein statistics, and the structure is frozen at every temperature. Anharmonicity, the long free paths of sound waves, any electrons' heat and a film's interfaces are left out.", "known_error": "It usually reads low, and it failed its check on films. For about 55 bulk oxide glasses at room temperature, it gave a median 0.8 of the measured value, and 0.65 to 1.1 for eight in ten. About a quarter of those were measured as diffusivities, which we multiplied by our own heat capacities. For 19 oxide and nitride films the median was 0.8 too, but that range was 0.5 to 1.6, and it predicted the changes between one laboratory's films no better than assuming none. In–Zn and In–Ga–Zn oxides read 0.45 to 0.75, and no oxide of Hf or Zr could be checked. Other temperatures are nearly unchecked, and the cold values can be much lower still, as Si₃N₄'s was at 100 K.", "at_300_k_w_per_m_k": 0.893, "along_x_y_and_z_at_300_k_w_per_m_k": [0.931, 0.896, 0.853], "by_temperature_w_per_m_k": {"100 K": 0.364, "150 K": 0.547, "200 K": 0.696, "250 K": 0.81, "300 K": 0.893, "400 K": 1.0, "500 K": 1.06, "600 K": 1.1}}, "dielectric_response": {"method": "Perturbation theory in r²SCAN+rVV10 by our DFT code, on a shifted 2×2×2 mesh, with the ions' part from the harmonic modes at Γ. One soft mode can dominate that part in a cell.", "known_error": "These weren't themselves checked against measurements. In 356 oxide cells both constants were a median 2% above those of a method in VASP, whose static constant erred by about 25% against measured oxides. That one was 1.6 to 1.8 times too high for five of nine films with much La or Zr, and only 0.4 to 0.6 of the four highest measured constants, those of Nb₂O₅, SrTa₂O₆, LaLuO₃ and a bismuth borate.", "electronic_dielectric_constant": 3.64, "static_dielectric_constant": 13.7, "mean_born_charges_e": {"Al": 2.94, "Hf": 4.69, "O": -2.18}}, "run_times": ["r²SCAN+rVV10 relaxation, perturbation theory with a field and Allen–Feldman sums in our DFT code (96 atoms): 495 s on 16 vCPUs (AMD EPYC)."]}